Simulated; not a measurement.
{"formula": "Ge2SbS3", "space_group": "P2_1/m", "property": "lattice thermal conductivity", "of": {"temperature_K": 300}, "method": {"name": "the phonons' Boltzmann equation with three-phonon, four-phonon and isotope scattering but none by electrons, and wave-like tunnelling between branches, on forces from r²SCAN+rVV10", "program": "The DFT code, phono3py 4.13 and FourPhonon 1.3, with our own scripts for the force constants", "known_error": "In our test on six metals, against the lattice's part in published calculations that have the electrons' scattering, three came within 15% and three were about 2 to 4 times too high, and four carbides and nitrides that we checked for their high values were 4 to 9 times too high."}, "notes": ["The crystal is taken as perfectly ordered, and any mixing of its elements on one kind of site, as in a solid solution, would usually lower the conductivity, and greatly if their masses differ widely.", "The conductivity is a mean over directions, for the perfect lattice as it is at 0 K, whether or not that survives to this temperature.", "The force constants were fitted to the forces in 118 randomly displaced supercells, without the long-range forces of Born charges, which need a gap.", "Across weak bonds the value is the least sure: in three layered crystals, other random supercells moved it by 11 to 24%, and the ratio of the best direction to the worst by up to 37%.", "The strongest bonds set the cubic forces' share, which says little of a loosely held atom.", "The carriers' medians are weighted by the heat that each mode carries, and that of the free path needn't be the product of the other two. These medians follow whichever modes still carry the heat, so more scattering can raise them.", "The carriers' speed along a direction is only its part that way, and the figures that name no direction are of the mean.", "Branches are counted from the lowest at each wavevector.", "The phonons' mesh has 765 wavevectors, and a listed mode's share of the heat is that of all its equivalent wavevectors together. The modes nearest Γ also stand for the longer waves that the mesh misses, so their shares, and those of the lowest frequencies, depend on the mesh.", "Tunnelling between branches is in the conductivity, and is left out of the shares of the heat and of the medians.", "The grains' walls are taken to scatter every phonon. The values by axis within one grain have the bulk crystal's tunnelling.", "An element's sites are numbered in the order in which the structure lists them.", "The heat capacity and the diffusivity too are the vibrations' alone.", "The supercells' electrons are smeared by 0.2 eV, which weakens any anomaly that comes from the Fermi surface.", "Wavevectors q are in the reciprocal axes of the conventional cell.", "The values leave out spin–orbit coupling."], "structure": {"cell": {"a": 7.527, "b": 3.557, "c": 10.541, "beta": 89.38}, "sites": [["Ge", "2e", 0.0119, 0.25, 0.3651], ["Ge", "2e", 0.3509, 0.25, 0.0454], ["Sb", "2e", 0.2534, 0.25, 0.7843], ["S", "2e", 0.522, 0.25, 0.2599], ["S", "2e", 0.8292, 0.25, 0.8974], ["S", "2e", 0.8137, 0.25, 0.5449]], "relaxed_in": "r²SCAN+rVV10", "starting_structure": "a calculated one from the Alexandria database"}, "values": {"conductivity_W_per_m_K": 2.3, "conductivity_by_axis_W_per_m_K": {"a": 0.69, "b": 5.3, "c": 0.82}, "principal_conductivities_W_per_m_K": [0.54, 0.96, 5.3], "isotopically_pure_conductivity_W_per_m_K": 2.3, "conductivity_in_100_nm_grains_W_per_m_K": 1.8, "conductivity_by_axis_within_one_100_nm_grain_W_per_m_K": {"a": 0.5, "b": 4.3, "c": 0.61}, "frequency_below_which_heat_is_carried_in_100_nm_grains_cm-1": {"50%": 60, "90%": 130}, "percent_of_heat_by_the_lowest_three_branches_in_100_nm_grains": 40, "lattice_thermal_diffusivity_mm2_per_s": 1.4, "isochoric_heat_capacity_MJ_per_m3_K": 1.64, "heat_carriers": {"median_free_path_nm": 13, "median_speed_km_per_s": 1.9, "median_lifetime_ps": 5.5, "percent_of_heat_capacity_that_carries_half_the_heat": 2.2}, "heat_carriers_along_the_best_direction": {"median_speed_km_per_s": 1.8, "median_lifetime_ps": 4.2, "percent_of_heat_capacity_that_carries_half_the_heat": 2.7}, "heat_carriers_along_the_worst_direction": {"median_speed_km_per_s": 1.3, "median_lifetime_ps": 19, "percent_of_heat_capacity_that_carries_half_the_heat": 0.16}, "frequency_below_which_heat_is_carried_cm-1": {"50%": 49, "90%": 125}, "percent_of_heat_by_frequency_cm-1": {"0 to 20": 12, "20 to 40": 31, "40 to 60": 16, "60 to 80": 11, "80 to 100": 11, "100 to 120": 7, "120 to 140": 6, "140 to 160": 1, "over 160": 4}, "percent_of_heat_by_branch": {"1": 16, "2": 14, "3": 21, "4": 4, "5": 6, "6": 4, "7 to 36": 37}, "modes_that_carry_the_most_heat": [{"branch": 3, "at": "q = (0, 1/17, 0)", "equivalent_wavevectors": 2, "frequency_cm-1": 28, "speed_km_per_s": 4.9, "lifetime_ps": 51, "percent_of_heat": 4.5}, {"branch": 3, "at": "q = (0, 1/17, 1/5)", "equivalent_wavevectors": 4, "frequency_cm-1": 33, "speed_km_per_s": 4.4, "lifetime_ps": 22, "percent_of_heat": 3.0}, {"branch": 3, "at": "q = (1/9, 1/17, −1/5)", "equivalent_wavevectors": 4, "frequency_cm-1": 32, "speed_km_per_s": 4.2, "lifetime_ps": 29, "percent_of_heat": 2.9}, {"branch": 3, "at": "q = (1/9, 1/17, 0)", "equivalent_wavevectors": 4, "frequency_cm-1": 31, "speed_km_per_s": 4.5, "lifetime_ps": 21, "percent_of_heat": 2.7}, {"branch": 2, "at": "q = (0, 0, 1/5)", "equivalent_wavevectors": 2, "frequency_cm-1": 14, "speed_km_per_s": 2.4, "lifetime_ps": 54, "percent_of_heat": 1.4}, {"branch": 1, "at": "q = (1/9, 0, 0)", "equivalent_wavevectors": 2, "frequency_cm-1": 10, "speed_km_per_s": 2.3, "lifetime_ps": 65, "percent_of_heat": 1.1}, {"branch": 3, "at": "q = (1/9, 0, 0)", "equivalent_wavevectors": 2, "frequency_cm-1": 13, "speed_km_per_s": 2.6, "lifetime_ps": 48, "percent_of_heat": 1.0}, {"branch": 5, "at": "q = (1/9, 2/17, 0)", "equivalent_wavevectors": 4, "frequency_cm-1": 56, "speed_km_per_s": 4.3, "lifetime_ps": 9.7, "percent_of_heat": 0.9}], "heat_capacity_weighted_anharmonic_linewidth_percent_of_frequency": 3.0, "cubic_forces_at_classical_thermal_displacements_percent_of_harmonic": 20, "four_phonon_percent_of_heat_carrying_phonons_scattering": 11, "tunnelling_percent_of_conductivity": 5}, "ground_state": {"method": "r²SCAN+rVV10", "program": "dft", "energy_above_hull_meV_per_atom": 120, "magnetic_order": "none"}, "notes_on_the_results": {"notes": ["The direction of the lowest principal value lies 36° from a.", "In r²SCAN+rVV10 the crystal has no gap, or one of under 0.1 eV. Heat that electrons carry, which is most of a good metal's, is left out, and so is their scattering of phonons. In our test, InAs, InSb and black phosphorus, whose calculated gaps are under 0.1 eV, came within 13% of their measured conductivities. Cu, TiC and θ-TaN came within 15% of the lattice's part in published calculations that have that scattering, but W was 4 times as high. Al was about 2 to 3.5 times as high as published even without it. TiN, HfN, TaC and NbC, which were checked for their high values, were 4 to 9 times as high as published lattice parts.", "The conductivity would be 16% higher without four-phonon scattering, and 11% lower in the relaxation-time approximation.", "Our own correction for the longest sound waves, which phono3py's mesh samples poorly, gives 9% of the conductivity.", "Tunnelling isn't calculated again for the mean values without four-phonon scattering, with one isotope of each element and in grains, but is held at 0.12 W/(m K).", "By the fitted force constants, the lowest optical mode at Γ is 39 cm⁻¹, with 65% of its kinetic energy on Sb, 20% on S (12% on S1) and 14% on Ge (14% on Ge2); and the lowest mode of the waves that double the cell, at q = (1/2, 0, 1/2), is 20 cm⁻¹, with 50% of its kinetic energy on Ge (34% on Ge1 and 16% on Ge2), 29% on S (15% on S3) and 21% on Sb. Under 40 cm⁻¹ the fit can be off by tens of cm⁻¹, and can hide a weak instability.", "A separate calculation of its harmonic spectrum, by frozen waves, found no imaginary mode at its own wavevectors."]}, "run_times": {"this_property": ["Drawing of randomly displaced supercells: 1 s on 4 vCPUs (AMD EPYC).", "r²SCAN+rVV10 single point, 122 runs: from 18 s (36 atoms, 28 k-points) to 1.7 min (60 atoms, 24 k-points) on 16 vCPUs (AMD EPYC), summing to 75 min.", "phono3py and FourPhonon, phonon Boltzmann transport with three-phonon scattering and randomly sampled four-phonon processes, after a fit of force constants to given forces (12 atoms, 765 three-phonon q-points): 7.7 min on 16 vCPUs (AMD EPYC).", "Together these used 22 vCPU-hours."]}}